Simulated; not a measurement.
{"formula": "MgSO4", "space_group": "I-4", "property": "electric field gradients and quadrupole couplings", "method": {"name": "r²SCAN", "program": "dft", "known_error": "In our tests on 74 crystals, 83 quadrupole couplings of various elements lay typically 10% from the measured ones, and within 25% four times in five, though small ones can be far off."}, "notes": ["The gradients are for atoms at rest. Vzz is the tensor's principal value of largest size. A coupling is the size of eQVzz/h, for the isotope's tabulated quadrupole moment Q (Stone, IAEA, INDC(NDS)-0833, 2021).", "The remaining notes are on the crystal's structure and ground state.", "The gap in r²SCAN is typically 20 to 30% too narrow, by our tests."], "values": {"sites": {"Mg": {"Vzz_1e21_V_per_m2": 0.26, "asymmetry": 0.0, "Vzz_axis": "along c", "isotope": "25Mg", "quadrupole_coupling_size_MHz": 1.26, "highest_NQR_line_MHz": 0.378}, "S": {"Vzz_1e21_V_per_m2": -0.28, "asymmetry": 0.0, "isotope": "33S", "quadrupole_coupling_size_MHz": 0.476, "highest_NQR_line_MHz": 0.238}, "O": {"Vzz_1e21_V_per_m2": 14.1, "asymmetry": 0.06, "isotope": "17O", "quadrupole_coupling_size_MHz": 8.72, "highest_NQR_line_MHz": 2.61}}}, "measured": ["Measured on MgSO4 (Cmcm): field gradient asymmetry 0.91 (for S, by solid-state NMR).", "Measured on MgSO4 (Cmcm): quadrupole coupling 2.14 MHz (for S, for ³³S, by solid-state NMR)."], "structure": {"cell": {"a": 5.188, "c": 7.592}, "sites": [["Mg", "2a", 0, 0, 0], ["S", "2c", 0, 0.5, 0.25], ["O", "8g", 0.1072, 0.2931, 0.1392]], "relaxed_in": "r²SCAN", "starting_structure": "a calculated one from the Open Quantum Materials Database"}, "ground_state": {"method": "r²SCAN", "program": "dft", "energy_above_hull_meV_per_atom": 63, "magnetic_order": "none"}, "notes_on_the_results": {"notes": ["The remaining notes are on the crystal's structure and ground state.", "The crystal lies 63 meV per atom above another structure of this formula, a measured one (COD 2300128) in space group Cmcm."]}, "run_times": {"this_property": ["r²SCAN single point with electric field gradients (6 atoms, 7×7×7 k-mesh): 7 s on 4 vCPUs (Intel Xeon)."]}}